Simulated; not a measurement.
{"material": "amorphous Nb₀.₇Ti₀.₃O₂.₃₅ on InGaAs₂", "family": "amorphous insulators on silicon, germanium and other cubic channels", "design": {"channel": "InGaAs2", "host": "Nb", "guest": "Ti", "share": 0.3, "nitrogen": 0}, "what": "one periodic stack of amorphous Nb₀.₇Ti₀.₃O₂.₃₅ and InGaAs₂(001), with two interfaces", "formula": "Ga24In24Nb28Ti12As40O106", "method": "A stack is periodic, with two abrupt interfaces on InGaAs₂(001), and has no native oxide, interlayer, hydrogen or fixed charge. Both of the channel's faces end in Ga and In. The insulator has just enough extra anions to take the electrons of the faces' cut bonds. The channel is an unstrained, ordered cell of eight atoms, and not a random alloy. The insulator was melted and quenched between the faces by the learned potential PET-MAD, with every mass set to 25 u, under restraints that keep the channel whole, its back bonds free of anions, the anions apart and the film unpolarised. Then r²SCAN relaxed it for up to about eight steps at one k-point, with the channel's inner planes held, and lined up the two sides by the potentials at their atoms. The insulator's edges are medians over 6 cells of the glass alone, which PET-MAD quenched and r²SCAN relaxed. They are from PBE0 with 1/ε∞ of exact exchange, in one snapshot of PET-MAD's zero-point and 300 K vibrations. The channel's edges are HSE06's at r²SCAN's lattice, with the valence edge raised as spin–orbit coupling raises r²SCAN's. The code is our DFT code, but for the channel's lattice and spin–orbit shift and the glass's ε∞, which are VASP's.", "check_against_measurements": {"summary": "This method failed its check, against internal photoemission from one group on 12 channels and photoemission from seven groups on silicon. Between channels, a change in the insulator's conduction edge over the channel's valence edge was 0.68 eV off (root mean square), where 0.5 was allowed and predicting no change gives 0.70. A change of insulator was 0.69 eV off for electrons, against 0.64, and 0.87 for holes, against 0.92. Without silica, both were about twice as far off as predicting no change. Against internal photoemission, the conduction edges of insulators other than silica lay 0.5 eV too low on silicon, on average, and 0.5 eV too high on germanium. Barriers for holes were 0.7 eV too high on average, and Al₂O₃'s and HfO₂'s on silicon 0.9 to 2.3 eV too high. Nine of the alloy channels weren't compared, SiGe among them. The channel's gap, which the barrier for electrons subtracts, is unchecked, as are the density, the permittivity and the bonds.", "properties": {}}, "caveats": ["The potential feels no long-range field, and it sets where the ions near the interface end up, and so the interface's dipole. Melting eight pairs again in r²SCAN moved their mean barriers by up to 0.7 eV, and the standard errors leave that out.", "A stack has a gap if r²SCAN gives it over 0.3 eV at its one k-point. The others are averaged in, and the mean is unsound if they are the majority.", "By our own rule, a cell is partly crystallised if its cations' strongest Bragg peak is over half a perfect crystal's. Glassy ones have 0.15 to 0.4 of it, and some lie between.", "The hybrid's gaps of these glasses can miss those of real films by about 2 eV either way. Silica's is 9.9 eV against a measured 8.9 (Afanas'ev and Stesmans, 2000)."], "this_stack": {"electron_barrier_ev": 0.976, "hole_barrier_ev": 3.814, "r2scan_gap_at_one_k_point_ev": 0.581}, "mean_of_all_stacks": {"electron_barrier_ev": 1.396, "hole_barrier_ev": 3.396, "percent_with_a_gap": 100.0}, "partly_crystallised": false, "strongest_bragg_peak_of_the_cations": 0.209, "mean_atom_of_the_channel_faces": {"bonds_to_insulator_anions": 2.438, "bonds_to_insulator_cations": 0.188, "bonds_along_the_face": 0.0, "share_with_under_four_bonds": 0.0}, "largest_force_left_ev_angstrom": 0.064, "quench_ps": 13.8, "structure_from_learned_potential": {"lattice_angstrom": [[11.782, 0.0, 0.0], [0.0, 11.782, 0.0], [0.0, 0.0, 37.186]], "sites_fractional": [["Ga", 0.0042, 0.0118, 0.3861], ["In", 0.2185, 0.2268, 0.405], ["Ga", 0.0246, 0.5144, 0.399], ["In", 0.2749, 0.6933, 0.4074], ["Ga", 0.5226, 0.0192, 0.3879], ["In", 0.7477, 0.2286, 0.3923], ["Ga", 0.5088, 0.485, 0.4047], ["In", 0.7207, 0.7187, 0.4], ["As", 0.1167, 0.3689, 0.3585], ["As", 0.3807, 0.1372, 0.3577], ["As", 0.1295, 0.8619, 0.3631], ["As", 0.399, 0.6178, 0.3548], ["As", 0.616, 0.3715, 0.3591], ["As", 0.8854, 0.129, 0.3476], ["As", 0.6158, 0.8623, 0.3548], ["As", 0.8859, 0.6247, 0.3622], ["Ga", 0.0053, 0.2572, 0.3149], ["In", 0.2503, 0.9969, 0.3195], ["Ga", 0.0048, 0.7554, 0.3199], ["In", 0.2509, 0.4993, 0.3184], ["Ga", 0.4968, 0.2518, 0.317], ["In", 0.7462, 0.9932, 0.3154], ["Ga", 0.496, 0.7483, 0.3151], ["In", 0.752, 0.4997, 0.319], ["As", 0.1151, 0.125, 0.2772], ["As", 0.385, 0.375, 0.2772], ["As", 0.1151, 0.625, 0.2772], ["As", 0.385, 0.875, 0.2772], ["As", 0.6151, 0.125, 0.2772], ["As", 0.885, 0.375, 0.2772], ["As", 0.6151, 0.625, 0.2772], ["As", 0.885, 0.875, 0.2772], ["Ga", 0.0, 0.0, 0.2376], ["In", 0.25, 0.25, 0.2376], ["Ga", 0.0, 0.5, 0.2376], ["In", 0.25, 0.75, 0.2376], ["Ga", 0.5, 0.0, 0.2376], ["In", 0.75, 0.25, 0.2376], ["Ga", 0.5, 0.5, 0.2376], ["In", 0.75, 0.75, 0.2376], ["As", 0.1151, 0.375, 0.198], ["As", 0.385, 0.125, 0.198], ["As", 0.1151, 0.875, 0.198], ["As", 0.385, 0.625, 0.198], ["As", 0.6151, 0.375, 0.198], ["As", 0.885, 0.125, 0.198], ["As", 0.6151, 0.875, 0.198], ["As", 0.885, 0.625, 0.198], ["Ga", 0.0, 0.25, 0.1584], ["In", 0.25, 0.0, 0.1584], ["Ga", 0.0, 0.75, 0.1584], ["In", 0.25, 0.5, 0.1584], ["Ga", 0.5, 0.25, 0.1584], ["In", 0.75, 0.0, 0.1584], ["Ga", 0.5, 0.75, 0.1584], ["In", 0.75, 0.5, 0.1584], ["As", 0.1151, 0.125, 0.1188], ["As", 0.385, 0.375, 0.1188], ["As", 0.1151, 0.625, 0.1188], ["As", 0.385, 0.875, 0.1188], ["As", 0.6151, 0.125, 0.1188], ["As", 0.885, 0.375, 0.1188], ["As", 0.6151, 0.625, 0.1188], ["As", 0.885, 0.875, 0.1188], ["Ga", 0.9939, 0.0064, 0.0812], ["In", 0.25, 0.2516, 0.0781], ["Ga", 0.9983, 0.5056, 0.0787], ["In", 0.2561, 0.7447, 0.0774], ["Ga", 0.4977, 0.0009, 0.0819], ["In", 0.7484, 0.254, 0.0782], ["Ga", 0.4906, 0.5114, 0.0798], ["In", 0.7438, 0.7579, 0.0771], ["As", 0.1187, 0.3854, 0.0388], ["As", 0.3958, 0.1272, 0.041], ["As", 0.133, 0.9058, 0.0463], ["As", 0.373, 0.6092, 0.0344], ["As", 0.6253, 0.4086, 0.0438], ["As", 0.8754, 0.1146, 0.0385], ["As", 0.5971, 0.8832, 0.0393], ["As", 0.8965, 0.6467, 0.0374], ["Ga", 0.9811, 0.2667, 0.0087], ["In", 0.2708, 0.0016, 0.9967], ["Ga", 0.0414, 0.7741, 0.0064], ["In", 0.2067, 0.5057, 0.9838], ["Ga", 0.526, 0.2612, 0.0114], ["In", 0.719, 0.0103, 0.9958], ["Ga", 0.4605, 0.7693, 0.0008], ["In", 0.7545, 0.5382, 0.9958], ["O", 0.97, 0.3046, 0.7405], ["O", 0.2689, 0.1051, 0.9466], ["O", 0.3321, 0.8399, 0.9814], ["Nb", 0.3433, 0.2649, 0.9366], ["Nb", 0.4615, 0.9066, 0.471], ["O", 0.3499, 0.8618, 0.6397], ["O", 0.5304, 0.7307, 0.675], ["O", 0.3904, 0.5585, 0.4312], ["O", 0.2346, 0.3679, 0.4446], ["Ti", 0.63, 0.421, 0.7604], ["O", 0.1431, 0.5901, 0.4215], ["O", 0.8555, 0.2541, 0.4353], ["O", 0.9312, 0.6879, 0.7151], ["O", 0.712, 0.8173, 0.8892], ["O", 0.6575, 0.1979, 0.9883], ["O", 0.3704, 0.9793, 0.5049], ["O", 0.8211, 0.3575, 0.8362], ["Nb", 0.7023, 0.7836, 0.9419], ["Nb", 0.5237, 0.1353, 0.7684], ["O", 0.8337, 0.0578, 0.4826], ["Ti", 0.7869, 0.2494, 0.8777], ["Ti", 0.2275, 0.2667, 0.6418], ["O", 0.8704, 0.942, 0.8434], ["O", 0.3121, 0.5965, 0.9413], ["O", 0.2667, 0.8844, 0.9152], ["O", 0.0206, 0.2405, 0.9608], ["Nb", 0.2191, 0.3564, 0.5473], ["O", 0.1088, 0.3079, 0.8826], ["O", 0.2686, 0.1933, 0.5419], ["Nb", 0.0273, 0.358, 0.9273], ["Ti", 0.4421, 0.9734, 0.8373], ["Ti", 0.0532, 0.6498, 0.876], ["O", 0.5871, 0.4463, 0.8079], ["O", 0.7964, 0.8597, 0.9734], ["O", 0.0435, 0.4835, 0.954], ["Ti", 0.2019, 0.7744, 0.9509], ["O", 0.0417, 0.1998, 0.4868], ["O", 0.5055, 0.0053, 0.8786], ["O", 0.0166, 0.4986, 0.8769], ["O", 0.5616, 0.0036, 0.8024], ["O", 0.408, 0.1885, 0.7368], ["O", 0.4035, 0.3907, 0.9053], ["O", 0.6012, 0.9886, 0.4758], ["Ti", 0.5397, 0.6994, 0.8363], ["O", 0.0315, 0.3922, 0.8087], ["Nb", 0.8024, 0.7971, 0.8468], ["O", 0.8512, 0.3576, 0.9948], ["Ti", 0.3165, 0.6031, 0.5293], ["O", 0.2169, 0.3556, 0.9452], ["O", 0.3942, 0.6811, 0.723], ["O", 0.8769, 0.7352, 0.7978], ["O", 0.6975, 0.6234, 0.8469], ["Nb", 0.5801, 0.7119, 0.7218], ["O", 0.9134, 0.7182, 0.8719], ["O", 0.3257, 0.7325, 0.5443], ["Nb", 0.6978, 0.4629, 0.8432], ["Ti", 0.089, 0.3513, 0.7127], ["O", 0.4721, 0.2017, 0.5056], ["O", 0.3707, 0.7633, 0.4526], ["O", 0.5265, 0.8263, 0.7524], ["Ti", 0.3875, 0.1055, 0.5342], ["O", 0.345, 0.6129, 0.6412], ["O", 0.2143, 0.3165, 0.7364], ["O", 0.6404, 0.984, 0.9428], ["O", 0.4118, 0.3021, 0.979], ["O", 0.2321, 0.5311, 0.8674], ["O", 0.6784, 0.154, 0.8633], ["O", 0.2904, 0.0015, 0.8506], ["O", 0.1696, 0.6298, 0.763], ["Nb", 0.3588, 0.5383, 0.8977], ["Nb", 0.3733, 0.3403, 0.7212], ["O", 0.6142, 0.5701, 0.7412], ["O", 0.6601, 0.0747, 0.4107], ["O", 0.1533, 0.6742, 0.989], ["O", 0.3364, 0.3409, 0.6729], ["O", 0.0802, 0.9345, 0.8156], ["Nb", 0.6611, 0.9105, 0.7687], ["O", 0.5051, 0.0503, 0.6535], ["O", 0.7485, 0.8305, 0.4423], ["O", 0.7819, 0.4017, 0.7674], ["Nb", 0.488, 0.6448, 0.4639], ["O", 0.6122, 0.2527, 0.7771], ["O", 0.2724, 0.4932, 0.5646], ["O", 0.6607, 0.3855, 0.8824], ["O", 0.5555, 0.7776, 0.4832], ["O", 0.0822, 0.0275, 0.8844], ["O", 0.2875, 0.7961, 0.7859], ["O", 0.6576, 0.425, 0.958], ["Nb", 0.3563, 0.7279, 0.6681], ["O", 0.6079, 0.6022, 0.4274], ["O", 0.1118, 0.6961, 0.8324], ["O", 0.1899, 0.3124, 0.5981], ["Nb", 0.9512, 0.145, 0.4547], ["Ti", 0.1251, 0.4157, 0.8498], ["Nb", 0.1391, 0.4689, 0.4693], ["Nb", 0.1353, 0.8018, 0.7963], ["O", 0.0879, 0.507, 0.7049], ["O", 0.7458, 0.1809, 0.9243], ["O", 0.8197, 0.9318, 0.7663], ["O", 0.7245, 0.7811, 0.7325], ["O", 0.1002, 0.4022, 0.5172], ["O", 0.7595, 0.6412, 0.949], ["O", 0.0493, 0.8101, 0.7521], ["O", 0.4534, 0.8227, 0.8408], ["O", 0.4406, 0.9565, 0.4247], ["Nb", 0.3979, 0.2934, 0.4702], ["O", 0.1255, 0.7052, 0.9129], ["O", 0.9153, 0.1616, 0.8009], ["O", 0.4535, 0.6351, 0.8012], ["O", 0.1021, 0.2805, 0.6697], ["O", 0.864, 0.3513, 0.9182], ["O", 0.6645, 0.8089, 0.8134], ["Nb", 0.9866, 0.0624, 0.8388], ["O", 0.4621, 0.5708, 0.5056], ["O", 0.2741, 0.1204, 0.6393], ["O", 0.9987, 0.4602, 0.446], ["O", 0.4993, 0.187, 0.9257], ["O", 0.4331, 0.0516, 0.5786], ["O", 0.2609, 0.3461, 0.8269], ["Nb", 0.3367, 0.6304, 0.7662], ["Nb", 0.2728, 0.1941, 0.8346], ["Nb", 0.7419, 0.9839, 0.4488], ["O", 0.892, 0.0012, 0.4212], ["O", 0.3341, 0.1763, 0.4453], ["Nb", 0.2304, 0.0228, 0.8989], ["O", 0.9142, 0.1634, 0.8707], ["O", 0.5602, 0.7582, 0.9621], ["O", 0.3017, 0.1849, 0.8851], ["O", 0.2052, 0.5946, 0.4916], ["Nb", 0.6053, 0.0929, 0.9083], ["O", 0.1927, 0.7295, 0.6882], ["Nb", 0.0864, 0.6599, 0.7179], ["Ti", 0.8842, 0.7898, 0.7542], ["O", 0.5307, 0.3745, 0.724], ["O", 0.4789, 0.6197, 0.8756], ["Nb", 0.3922, 0.0164, 0.6269], ["O", 0.093, 0.8669, 0.966], ["Nb", 0.912, 0.3152, 0.7874], ["O", 0.0768, 0.1203, 0.4166], ["O", 0.1283, 0.1493, 0.8234], ["O", 0.501, 0.365, 0.4401], ["Nb", 0.7492, 0.3059, 0.9593], ["O", 0.4006, 0.1346, 0.8086], ["O", 0.3521, 0.4791, 0.7527], ["O", 0.6189, 0.0409, 0.7398], ["O", 0.3255, 0.3812, 0.5075]]}, "structure_after_r2scan": {"lattice_angstrom": [[11.782, 0.0, 0.0], [0.0, 11.782, 0.0], [0.0, 0.0, 37.186]], "sites_fractional": [["Ga", 0.0016, 0.0096, 0.3857], ["In", 0.2147, 0.2213, 0.4048], ["Ga", 0.0223, 0.5113, 0.398], ["In", 0.2724, 0.6909, 0.4075], ["Ga", 0.5211, 0.0167, 0.3865], ["In", 0.748, 0.2253, 0.3923], ["Ga", 0.5022, 0.4841, 0.4038], ["In", 0.7173, 0.7154, 0.3999], ["As", 0.1146, 0.3658, 0.3583], ["As", 0.3803, 0.1384, 0.3574], ["As", 0.1276, 0.8587, 0.3636], ["As", 0.3966, 0.6165, 0.3544], ["As", 0.6151, 0.3692, 0.3595], ["As", 0.8848, 0.1277, 0.347], ["As", 0.614, 0.8586, 0.3544], ["As", 0.885, 0.6256, 0.3619], ["Ga", 0.0042, 0.2559, 0.3145], ["In", 0.2493, 0.9953, 0.3201], ["Ga", 0.0045, 0.7552, 0.3196], ["In", 0.2487, 0.4968, 0.3184], ["Ga", 0.4977, 0.2517, 0.3168], ["In", 0.7448, 0.9911, 0.3157], ["Ga", 0.4945, 0.7461, 0.3147], ["In", 0.7514, 0.499, 0.3194], ["As", 0.1151, 0.125, 0.2772], ["As", 0.385, 0.375, 0.2772], ["As", 0.1151, 0.625, 0.2772], ["As", 0.385, 0.875, 0.2772], ["As", 0.6151, 0.125, 0.2772], ["As", 0.885, 0.375, 0.2772], ["As", 0.6151, 0.625, 0.2772], ["As", 0.885, 0.875, 0.2772], ["Ga", 0.0, 0.0, 0.2376], ["In", 0.25, 0.25, 0.2376], ["Ga", 0.0, 0.5, 0.2376], ["In", 0.25, 0.75, 0.2376], ["Ga", 0.5, 0.0, 0.2376], ["In", 0.75, 0.25, 0.2376], ["Ga", 0.5, 0.5, 0.2376], ["In", 0.75, 0.75, 0.2376], ["As", 0.1151, 0.375, 0.198], ["As", 0.385, 0.125, 0.198], ["As", 0.1151, 0.875, 0.198], ["As", 0.385, 0.625, 0.198], ["As", 0.6151, 0.375, 0.198], ["As", 0.885, 0.125, 0.198], ["As", 0.6151, 0.875, 0.198], ["As", 0.885, 0.625, 0.198], ["Ga", 0.0, 0.25, 0.1584], ["In", 0.25, 0.0, 0.1584], ["Ga", 0.0, 0.75, 0.1584], ["In", 0.25, 0.5, 0.1584], ["Ga", 0.5, 0.25, 0.1584], ["In", 0.75, 0.0, 0.1584], ["Ga", 0.5, 0.75, 0.1584], ["In", 0.75, 0.5, 0.1584], ["As", 0.1151, 0.125, 0.1188], ["As", 0.385, 0.375, 0.1188], ["As", 0.1151, 0.625, 0.1188], ["As", 0.385, 0.875, 0.1188], ["As", 0.6151, 0.125, 0.1188], ["As", 0.885, 0.375, 0.1188], ["As", 0.6151, 0.625, 0.1188], ["As", 0.885, 0.875, 0.1188], ["Ga", 0.9957, 0.0036, 0.0809], ["In", 0.2512, 0.2494, 0.0782], ["Ga", 0.9995, 0.5039, 0.0785], ["In", 0.2589, 0.74, 0.078], ["Ga", 0.4992, 0.9987, 0.0816], ["In", 0.7499, 0.2506, 0.0785], ["Ga", 0.4919, 0.5084, 0.0796], ["In", 0.7466, 0.7542, 0.0773], ["As", 0.1142, 0.3765, 0.0379], ["As", 0.3914, 0.1187, 0.0403], ["As", 0.1295, 0.8946, 0.0451], ["As", 0.3693, 0.6, 0.0343], ["As", 0.6212, 0.3974, 0.0427], ["As", 0.8712, 0.1062, 0.0382], ["As", 0.5947, 0.8744, 0.0395], ["As", 0.8947, 0.6381, 0.0368], ["Ga", 0.975, 0.2568, 0.0083], ["In", 0.2689, 0.9852, 0.9972], ["Ga", 0.0393, 0.7609, 0.0053], ["In", 0.202, 0.4888, 0.9826], ["Ga", 0.5236, 0.2477, 0.01], ["In", 0.718, 0.996, 0.9954], ["Ga", 0.4608, 0.7566, 0.0013], ["In", 0.7546, 0.5178, 0.9974], ["O", 0.9687, 0.2615, 0.7394], ["O", 0.2632, 0.0777, 0.9454], ["O", 0.3314, 0.8246, 0.9806], ["Nb", 0.337, 0.2371, 0.9352], ["Nb", 0.4543, 0.9054, 0.4686], ["O", 0.3469, 0.8387, 0.639], ["O", 0.5259, 0.7026, 0.673], ["O", 0.3859, 0.5579, 0.4318], ["O", 0.232, 0.3619, 0.4446], ["Ti", 0.6284, 0.3861, 0.758], ["O", 0.1413, 0.5851, 0.4211], ["O", 0.8529, 0.2501, 0.4359], ["O", 0.9271, 0.6455, 0.7146], ["O", 0.7171, 0.7866, 0.8898], ["O", 0.6543, 0.1828, 0.9869], ["O", 0.3606, 0.9783, 0.5024], ["O", 0.8182, 0.323, 0.8348], ["Nb", 0.7058, 0.7633, 0.9436], ["Nb", 0.5182, 0.1007, 0.7666], ["O", 0.8261, 0.0525, 0.4821], ["Ti", 0.7859, 0.2151, 0.8762], ["Ti", 0.2202, 0.2421, 0.64], ["O", 0.8714, 0.9043, 0.8418], ["O", 0.3129, 0.5623, 0.9399], ["O", 0.2743, 0.8569, 0.9125], ["O", 0.0141, 0.2228, 0.9606], ["Nb", 0.2127, 0.3479, 0.5459], ["O", 0.1004, 0.2781, 0.8813], ["O", 0.2666, 0.1862, 0.5415], ["Nb", 0.0229, 0.3352, 0.9258], ["Ti", 0.4372, 0.9405, 0.8363], ["Ti", 0.0613, 0.6203, 0.875], ["O", 0.5883, 0.4194, 0.8049], ["O", 0.7993, 0.8434, 0.974], ["O", 0.0442, 0.4642, 0.9504], ["Ti", 0.2027, 0.758, 0.9506], ["O", 0.0364, 0.1876, 0.4881], ["O", 0.5041, 0.9738, 0.8766], ["O", 0.013, 0.471, 0.8741], ["O", 0.5541, 0.9678, 0.8008], ["O", 0.4077, 0.1534, 0.7339], ["O", 0.3971, 0.3576, 0.9016], ["O", 0.5935, 0.9854, 0.473], ["Ti", 0.5353, 0.6672, 0.8347], ["O", 0.0262, 0.3574, 0.8066], ["Nb", 0.8004, 0.7598, 0.8474], ["O", 0.8479, 0.3482, 0.9916], ["Ti", 0.3142, 0.5924, 0.5293], ["O", 0.2105, 0.3258, 0.9427], ["O", 0.3912, 0.6487, 0.7201], ["O", 0.87, 0.6937, 0.796], ["O", 0.696, 0.5931, 0.8463], ["Nb", 0.5792, 0.6775, 0.7189], ["O", 0.9174, 0.685, 0.8701], ["O", 0.3207, 0.7201, 0.5461], ["Nb", 0.6971, 0.4315, 0.8414], ["Ti", 0.0883, 0.3114, 0.7123], ["O", 0.4693, 0.1982, 0.5055], ["O", 0.3674, 0.7611, 0.452], ["O", 0.5252, 0.7871, 0.7515], ["Ti", 0.3854, 0.0989, 0.5325], ["O", 0.3426, 0.5908, 0.6372], ["O", 0.2139, 0.2756, 0.7364], ["O", 0.6418, 0.9589, 0.9415], ["O", 0.4105, 0.2813, 0.9759], ["O", 0.2238, 0.5032, 0.8668], ["O", 0.6772, 0.119, 0.8617], ["O", 0.2867, 0.9734, 0.8495], ["O", 0.1681, 0.5995, 0.7622], ["Nb", 0.3544, 0.5057, 0.8959], ["Nb", 0.3694, 0.3073, 0.7192], ["O", 0.6124, 0.5348, 0.7377], ["O", 0.6589, 0.0711, 0.4092], ["O", 0.1497, 0.6593, 0.9875], ["O", 0.3307, 0.315, 0.6714], ["O", 0.0789, 0.9051, 0.8115], ["Nb", 0.6568, 0.8738, 0.7681], ["O", 0.4994, 0.0299, 0.6505], ["O", 0.7448, 0.8252, 0.4423], ["O", 0.7799, 0.3641, 0.7649], ["Nb", 0.4867, 0.6425, 0.4637], ["O", 0.6056, 0.2196, 0.7753], ["O", 0.2626, 0.4835, 0.5644], ["O", 0.6519, 0.3544, 0.8792], ["O", 0.5476, 0.7771, 0.4831], ["O", 0.0779, 0.9884, 0.8825], ["O", 0.287, 0.7678, 0.7823], ["O", 0.6516, 0.4054, 0.9552], ["Nb", 0.3503, 0.7022, 0.6656], ["O", 0.6042, 0.5991, 0.4269], ["O", 0.1161, 0.671, 0.8313], ["O", 0.1872, 0.2997, 0.5982], ["Nb", 0.9465, 0.1383, 0.4551], ["Ti", 0.1186, 0.3838, 0.8483], ["Nb", 0.1366, 0.4661, 0.4679], ["Nb", 0.1354, 0.7712, 0.7936], ["O", 0.0886, 0.4681, 0.7061], ["O", 0.7358, 0.1603, 0.9227], ["O", 0.815, 0.8936, 0.766], ["O", 0.722, 0.747, 0.7305], ["O", 0.0964, 0.394, 0.5154], ["O", 0.7634, 0.6217, 0.951], ["O", 0.0434, 0.7736, 0.7503], ["O", 0.4478, 0.7885, 0.8402], ["O", 0.4343, 0.952, 0.4218], ["Nb", 0.3936, 0.2892, 0.4695], ["O", 0.1289, 0.6802, 0.912], ["O", 0.9112, 0.1263, 0.8006], ["O", 0.451, 0.6044, 0.7984], ["O", 0.0945, 0.2472, 0.6688], ["O", 0.8601, 0.325, 0.9149], ["O", 0.6605, 0.776, 0.8133], ["Nb", 0.9857, 0.0254, 0.8385], ["O", 0.4597, 0.5663, 0.5052], ["O", 0.2697, 0.0973, 0.6358], ["O", 0.9969, 0.4549, 0.4447], ["O", 0.4908, 0.1529, 0.9241], ["O", 0.4308, 0.0349, 0.5763], ["O", 0.2568, 0.3147, 0.8265], ["Nb", 0.3351, 0.5988, 0.7635], ["Nb", 0.2691, 0.162, 0.8332], ["Nb", 0.7382, 0.9793, 0.4475], ["O", 0.8888, 0.9961, 0.4206], ["O", 0.3304, 0.1708, 0.4455], ["Nb", 0.2273, 0.9936, 0.8985], ["O", 0.9114, 0.127, 0.8703], ["O", 0.5634, 0.7404, 0.9633], ["O", 0.296, 0.1538, 0.8838], ["O", 0.2031, 0.5893, 0.4916], ["Nb", 0.6016, 0.0643, 0.9069], ["O", 0.1873, 0.6927, 0.6869], ["Nb", 0.0823, 0.6229, 0.7169], ["Ti", 0.8788, 0.7508, 0.7533], ["O", 0.5259, 0.34, 0.7221], ["O", 0.4746, 0.5842, 0.8728], ["Nb", 0.3882, 0.9934, 0.6235], ["O", 0.0964, 0.8536, 0.9634], ["Nb", 0.9087, 0.2774, 0.7858], ["O", 0.0735, 0.1159, 0.4168], ["O", 0.1239, 0.1175, 0.8225], ["O", 0.4928, 0.361, 0.4385], ["Nb", 0.7441, 0.2894, 0.957], ["O", 0.3961, 0.1031, 0.8065], ["O", 0.348, 0.4468, 0.7502], ["O", 0.616, 0.0039, 0.7393], ["O", 0.3221, 0.3757, 0.508]]}, "definitions": "The barrier for holes is the channel's valence edge less the insulator's, and that for electrons is the insulator's conduction edge less the channel's. By our own rule, the glass's valence edge passes over one filled level for every 20 anions, which in oxides usually puts it 0.2 to 0.7 eV under the highest, and with nitrogen can put it further. Its conduction edge passes over up to as many empty levels that are spread over fewer than ten atoms.", "run_times": ["r²SCAN and HSE06 on the channel's crystal in our DFT code (8 atoms): 279 s on 16 vCPUs (AMD EPYC).", "melt, quench and vibrations of the glass with PET-MAD, 6 runs (104 atoms): 1,770 to 3,631 s each on 4 vCPUs (AMD EPYC).", "r²SCAN relaxation of the glass in our DFT code, 6 runs (104 atoms): 393 to 1,127 s each on 16 vCPUs (AMD EPYC, Intel Xeon).", "levels of the glass in our DFT code, once with HSE06 and twice with dielectric-dependent PBE0, 6 runs (104 atoms): 400 to 1,163 s each on 16 vCPUs (AMD EPYC, Intel Xeon).", "melt and quench of the insulator on the channel with PET-MAD, 10 runs (234 atoms): 560 to 1,214 s each on 16 vCPUs (AMD EPYC, Intel Xeon).", "r²SCAN relaxation of the stack in our DFT code, 10 runs (234 atoms): 339 to 1,040 s each on 16 vCPUs (AMD EPYC, Intel Xeon)."]}